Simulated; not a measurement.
{"formula": "SnTa2O6", "space_group": "C2/c", "property": "point defect", "of": {"defect": "Ta on Sn's site"}, "method": {"name": "r²SCAN supercell at one k-point, searched from several starting structures in PBEsol, relaxed in VASP, given its energies by single points in our DFT code, corrected for its size, and set against HSE06's band edges", "program": "VASP 6.6.1 for the supercells' structures, with our DFT code for their energies, our DFT code for the band edges and the permittivity, and pydefect 0.10.1 for the correction", "known_error": "This sort of defect wasn't checked systematically, but donors' levels deeper than 0.1 eV were 0.4 eV from measured ones on average, and anion vacancies' 0.6 eV; formation energies were 0.5 eV off for Schottky and Frenkel pairs, nearly all in halides, and a like calculation of neutral oxygen vacancies was 0.8 eV off. All those tests but the oxygen vacancies' had VASP's energies for the supercells, and not our DFT code's. The cells weren't relaxed again in our DFT code, which would usually change the energies only slightly. A capture's relaxation and emission peak are more sensitive to that."}, "notes": ["Charges from +3 to +1 were calculated, in a supercell of 72 atoms whose images lie 10.4 Å apart. There, at one mean-value k-point, away from Γ, VASP relaxed nine defect structures with PBEsol, and then, with r²SCAN, the best at each charge that the defect held. A relaxation stops, often at its first step in the second functional, once it is predicted to gain under 4 meV more in the first or 8 meV in the second, and that gain is counted. One that runs out of steps may have up to 50 meV left. The size correction (after Kumagai and Oba) uses a static permittivity of 21 to 123 by axis.", "Where Ta has a partly filled d or f shell, its levels are less sure, since r²SCAN misplaces such a shell.", "The remaining notes are on the crystal's structure and ground state.", "The gap in r²SCAN is typically 20 to 30% too narrow, by our tests."], "caution": "Some of these results are doubtful; see the notes after them.", "structure": {"cell": {"a": 17.264, "b": 4.87, "c": 5.556, "beta": 91.38}, "sites": [["Sn", "4e", 0, 0.2289, 0.25], ["Ta", "8f", 0.1699, 0.2434, 0.6635], ["O", "8f", 0.073, 0.08, 0.5945], ["O", "8f", 0.1442, 0.4594, 0.928], ["O", "8f", 0.2188, 0.062, 0.3515]], "relaxed_in": "r²SCAN", "starting_structure": "a calculated one from the Materials Project"}, "values": {"host_band_gap_eV": 3.03, "stable_charges": [3, 2, 1, 0], "further_charges_may_be_stable": true, "transition_levels": [{"charges": "+3/+2", "above_valence_band_eV": 1.34, "below_conduction_band_eV": 1.7}, {"charges": "+2/+1", "above_valence_band_eV": 2.27, "below_conduction_band_eV": 0.76}, {"charges": "+1/0", "above_valence_band_eV": null, "below_conduction_band_eV": null}], "formation_energy_with_fermi_level_at_valence_band_top_eV": {"+3": -1.52, "+2": -0.18, "+1": 2.09, "0": null}, "formation_energy_with_fermi_level_in_mid_gap_eV": 2.85, "growth_for_these_energies": {"favours_the_defect": "most", "chemical_potentials_from_elements_at_0_K_eV": {"Ta": -3.17, "Sn": 0.0}, "in_equilibrium_with": ["elemental Sn", "solid Ta₂O₅ (structure by analogy)"]}, "opposite_growth": {"chemical_potentials_from_elements_at_0_K_eV": {"Ta": -4.44, "Sn": -0.51}, "in_equilibrium_with": ["solid SnO₂ from the Materials Project"], "adds_to_formation_energy_eV": 0.76}, "unpaired_electrons": {"+3": 0, "+2": 1, "+1": 2}, "capture_of_a_carrier": {"charge_before": 3, "captures": "electron", "zero_phonon_line_eV": 1.7, "relaxation_energy_eV": null, "mean_phonon_energy_meV": null, "huang_rhys_factor": null, "classical_barrier_to_nonradiative_capture_eV": null, "emission_peak_if_radiative_eV": null, "emission_width_at_300_K_eV": null}}, "ground_state": {"method": "r²SCAN", "program": "our DFT code", "energy_above_hull_meV_per_atom": 0, "magnetic_order": "none"}, "notes_on_the_results": {"notes": ["Aligned by the mean electrostatic potential, HSE06's valence-band top lies 0.29 eV below r²SCAN's, and its conduction-band bottom 0.33 eV above r²SCAN's, whose gap is 2.42 eV with the supercell's settings. These values leave out spin–orbit coupling, which narrows the ground state's gap by 0.05 eV. Unless it is said below, a deep level stays put while those edges move, so its depth changes by that edge's shift.", "The formation energies and levels are from single points in our DFT code with r²SCAN, at the same k-point, on the structures that VASP relaxed: the perfect cell's and the defect's at charges of +3, +2 and +1. The elements' energies are our DFT code's too, as the chemical potentials are. The structures, the spins, the orbitals that decide which states count, the band masses and the relaxation that follows a capture are VASP's. So are r²SCAN's own gap and band edges above, and the energy by which the perfect crystal traps a carrier, which therefore compares only roughly with the energies here.", "The level (+1/0) isn't given: a further electron may well be held like the one before it, but this method can't show how deeply. It isn't known whether the defect can turn negative.", "At a charge of +3, it has 4 O at 1.82 to 2.00 Å, where Sn had 4 O at 2.16 to 2.38 Å, and lies 0.5 Å off the site. At a charge of +2, with one unpaired electron and 80% of the atoms' spin on one Ta, it has 4 O at 1.89 to 2.02 Å, where Sn had 4 O at 2.16 to 2.38 Å, and lies 0.6 Å off the site. At a charge of +1, with two unpaired electrons and 70% of the atoms' spin on one Ta, it has 4 O at 1.92 to 2.08 Å, where Sn had 4 O at 2.16 to 2.38 Å, and lies 0.6 Å off the site.", "At a charge of +3 the defect can capture an electron from the conduction-band bottom, which frees 1.70 eV. The energy that the atoms then give to phonons is uncertain, since before they move the captured carrier may lie partly in a band, so it isn't given, and nor is what follows from it. Any error in HSE06's gap passes into these energies. The electron is taken from its band's edge, though by this method it first traps itself in this crystal, by perhaps 0.19 eV, which would lower the zero-phonon line by as much.", "These numbers aren't settled, and are only for information. With the Fermi level at the valence-band top, the formation energy came out at 5.11 eV or less at a charge of 0. A bound isn't a run's energy, but that of the next charge with a weakly bound carrier added.", "O₂ is taken as no richer than at 1000 K and 1 bar, and all else is at 0 K. With the Fermi level less than 0.51 eV above the valence-band top its energy is below zero, so it would form until it had pushed the Fermi level back.", "Each charge's spin was chosen in PBEsol, at a k-point that splits degenerate levels, so a higher one may be the true one. Places off the site weren't searched at a charge of +3, and so small an ion may lie lower at one. Only the nearest neighbours are listed, so longer bonds may be left out. In such a compound of Ta, HSE06's gap may be too wide as well as too narrow, and the levels' depths err with it. The edges' error also passes into the formation energies of charged states, and of those with a shallow or localised carrier.", "The remaining notes are on the crystal's structure and ground state.", "The crystal's relaxation began in space group Cc with 18 atoms in the primitive cell, and ended within 0.03 Å of the higher symmetry of space group C2/c."]}, "run_times": {"this_property": ["Our DFT code, r²SCAN single point, 5 runs: from 8 s (18 atoms, 36 k-points) to 50 s (72 atoms, 1 k-point, spin-polarised, charged cell) on 4 vCPUs, summing to 3.0 min.", "Our DFT code, HSE06 single point with band energies (18 atoms, 36 k-points, bands at 3 k-points): 67 s on 16 vCPUs (AMD EPYC).", "Our DFT code, r²SCAN single point with band energies (18 atoms, 100 k-points, bands at 4 k-points): 13 s on 4 vCPUs (AMD EPYC).", "Our DFT code, r²SCAN DFPT Γ-point phonons, permittivity and Born charges with their ground state (18 atoms, 72 k-points, further k-points of its own for the field's response): 49 s on 16 vCPUs (AMD EPYC).", "pydefect, finite-size charge corrections, 14 runs: 2 to 3 s each on 4 vCPUs (AMD EPYC), summing to 40 s.", "Its runs, timed or not, include those on the perfect crystal, and any on an element, but not those behind its hull of competing phases."]}}